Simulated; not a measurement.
{"formula": "Ti2Co5SiB2", "space_group": "P4/mbm", "property": "Bader charges", "method": {"name": "r²SCAN, with Bader's analysis of the density", "program": "our DFT code", "known_error": "In our tests on over 100 crystals, our DFT code's and VASP's mean charges of an element differed by 0.01 e in the median, and by about 0.3 e at most, in perchlorates, where our DFT code's match a calculation with all the electrons."}, "notes": ["Sites are numbered by element in the order of the structure's list, and are given only where an element's atoms differ by 0.05 e or more.", "A Bader charge is not an oxidation state: in a salt it's usually smaller, and in an alloy it also counts how the atoms share the space.", "Our own script averages the atoms' charges, and gives any maximum of the density on a bond between two like atoms of a non-metal or metalloid to those atoms.", "Electrons between the atoms, as in an electride, count as an atom's unless the density has a maximum there.", "The remaining notes are on the crystal's structure and ground state.", "r²SCAN puts the magnetic metals Cr, Fe and Co too low in energy beside many of their compounds, so one that has been made can seem unstable, most of all where that element is among its competing phases.", "r²SCAN can give a metal moments that are too large, or that the real one lacks, and can choose the wrong order."], "structure": {"cell": {"a": 8.508, "c": 2.821}, "sites": [["Ti", "4g", 0.1763, 0.6763, 0], ["Co", "2c", 0, 0.5, 0.5], ["Co", "8j", 0.0672, 0.2141, 0.5], ["Si", "2a", 0, 0, 0], ["B", "4g", 0.3779, 0.8779, 0]], "relaxed_in": "r²SCAN", "starting_structure": "a calculated one from the Alexandria database"}, "values": {"mean_charges_e": {"Ti": 1.48, "Co": -0.41, "Si": 0.21, "B": -0.57}, "charges_of_unlike_sites_e": {"Co1": -0.34, "Co2": -0.42}, "mean_basin_volumes_Å3": {"Ti": 9.0, "Co": 11.4, "Si": 11.6, "B": 7.8}}, "ground_state": {"method": "r²SCAN", "program": "our DFT code", "energy_above_hull_meV_per_atom": 55, "magnetic_order": "ferromagnetic"}, "run_times": {"this_property": ["Our DFT code, r²SCAN single point with Bader charges (20 atoms, 384 k-points, spin-polarised): 68 s on 16 vCPUs (AMD EPYC)."]}}